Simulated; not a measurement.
{"formula": "Ir(SO4)2", "space_group": "C2/m", "property": "lattice thermal conductivity", "of": {"temperature_K": 300}, "method": {"name": "harmonic phonons by finite displacements in r²SCAN+rVV10", "program": "Our DFT code for the forces and phonopy 4.13 for the interpolation, with our own scripts for the force constants and sums", "known_error": "In our tests of r²SCAN, 11 of 136 crystals with a measured structure had an imaginary mode, and in 7 crystals whose lowest mode was at 20i to 73i cm⁻¹, VASP's lay within 9 cm⁻¹ of it."}, "notes": ["Wavevectors q are in the reciprocal axes of the conventional cell.", "The values leave out spin–orbit coupling.", "The remaining notes are on the crystal's structure and ground state.", "Without a U, the gap in r²SCAN+rVV10 of a compound with moments on an open d shell can be several times too narrow.", "The magnetic orders were compared without spin–orbit coupling, which is strong on Ir, and can change which is lowest.", "r²SCAN+rVV10 can choose the wrong magnetic order, or give one to a crystal that really has none."], "caution": "Some of these results are doubtful; see the notes after them.", "structure": {"cell": {"a": 9.508, "b": 6.606, "c": 4.564, "beta": 100.96}, "sites": [["Ir", "2a", 0, 0, 0], ["S", "4i", 0.1981, 0, 0.6572], ["O", "4i", 0.1717, 0, 0.3186], ["O", "4i", 0.3482, 0, 0.76], ["O", "8j", 0.1161, 0.175, 0.7658]], "relaxed_in": "r²SCAN+rVV10", "starting_structure": "a calculated one from the Alexandria database"}, "values": {"conductivity_W_per_m_K": null}, "ground_state": {"method": "r²SCAN+rVV10", "program": "our DFT code", "energy_above_hull_meV_per_atom": 20, "magnetic_order": "antiferromagnetic"}, "notes_on_the_results": {"notes": ["No conductivity was calculated, since the Boltzmann equation needs every phonon to be real.", "With so small a gap the electrons are smeared by 0.15 eV, as a metal's are, which can put some of them across it.", "There are imaginary modes at 6 of the 6 wavevectors that were calculated. The lowest calculated mode is 382i cm⁻¹ at the zone-boundary point q = (1, 0, 0). It has 86% of its kinetic energy on O and 14% on S. O moves furthest. So the crystal, as calculated, would distort at 0 K."]}, "run_times": {"this_property": ["Our DFT code, r²SCAN+rVV10 single point, 92 runs (spin-polarised): from 32 s (22 atoms, 240 k-points) to 5.3 min (44 atoms, 120 k-points) on 16 vCPUs (AMD EPYC), summing to 3.2 h.", "phonopy, phonon spectrum and thermal properties from given force constants (11 atoms): 2 s on 4 vCPUs (AMD EPYC).", "phonopy, phonon density of states from given force constants (11 atoms): 2 s on 4 vCPUs (AMD EPYC).", "Together these used 52 vCPU-hours."]}}